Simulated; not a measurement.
{"formula": "ZrO2", "space_group": "Fm-3m", "property": "the optical frequencies, with the atoms that move in each", "method": {"name": "lattice dynamics at Γ, starting from the crystal as relaxed in r²SCANh", "program": "our DFT code", "run_in": "r²SCANh", "as_run": ["Our DFT code calculated the vibrations at Γ by perturbation theory in r²SCANh, for the relaxed crystal."], "in_general": "The harmonic frequencies at the zone centre of the primitive cell are calculated in the ground state's own method and magnetic order, for a metal or an insulator. They leave out the longitudinal shift, anharmonicity and the rest of the zone, so they can't show that a crystal is stable. Against 15 or more crystals' measurements, r²SCAN's and HSE06's highest frequency was typically 2 or 3% off, more if soft. Our DFT code gives the force constants, or VASP the forces on displaced atoms, from which our own scripts take them. The scripts impose the crystal's symmetry and the acoustic sum rule, and find the modes.", "caveats": ["Pure ZrO₂ is cubic only when very hot. Cubic crystals measured at room temperature usually hold Y or Ca, with O vacancies. This is the pure oxide."]}, "notes": ["Our DFT code calculated the vibrations at Γ by perturbation theory in r²SCANh, for the relaxed crystal."], "values": {"lowest_optical_vibration_at_Γ_in_cm⁻¹": 252, "highest_vibration_at_Γ_without_the_longitudinal_shift_in_cm⁻¹": 583}, "structure": {"cell": {"a": 5.077}, "sites": [["Zr", "4a", 0, 0, 0], ["O", "8c", 0.25, 0.25, 0.25]], "relaxed_in": "r²SCANh", "starting_structure": "a measured one from the Crystallography Open Database"}, "notes_on_the_results": {"notes": ["Optical vibrations at Γ in cm⁻¹, each with the element that has the largest share of its kinetic energy: 252 (×3, 74% O), 583 (×3, 100% O). In a polar crystal these are the transverse frequencies.", "Each element's frequency in cm⁻¹, if one of its atoms moved in every primitive cell, all in step, with the other atoms held, as a root mean square over sites and directions: Zr 128 and O 440. That leaves out the forces between an atom and its own copies, the nearest 3.6 Å away, so an atom that moved alone could be far faster. The root mean square of all the frequencies at Γ, with the three acoustic ones as zero, is 366 cm⁻¹."]}, "run_times": {"this_calculation": ["Our DFT code, r²SCANh DFPT Γ-point phonons with their ground state (3 atoms, 7×7×7 k-mesh): 28 s on 16 vCPUs (Intel Xeon)."]}}